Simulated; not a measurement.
{"formula": "CuAuAl4", "space_group": "P4/mmm", "property": "plasma frequency and Fermi velocity", "method": {"name": "r²SCAN", "program": "The DFT code and BoltzTraP2 26.3.1", "known_error": "In our tests on 28 metals, its plasma frequencies missed the measured ones by 13% in the median and were mostly too high, most of all in the magnets Fe and FeSn, at 1.7 and 2.6 times the measured."}, "notes": ["BoltzTraP2 interpolated the bands from 189 irreducible k-points. The sums over the Fermi surface are at 300 K, without spin–orbit coupling. The plasma frequency is Drude's, unscreened. All electrons are taken to have one mean free path λ, which isn't calculated. Correlations that make electrons heavier are left out."], "structure": {"cell": {"a": 4.121, "c": 5.977}, "sites": [["Cu", "1a", 0, 0, 0], ["Au", "1d", 0.5, 0.5, 0.5], ["Al", "4i", 0, 0.5, 0.2333]], "relaxed_in": "r²SCAN", "starting_structure": "a calculated one from the Alexandria database"}, "values": {"plasma_frequency_eV": 6.9, "rms_fermi_velocity_1e5_m_per_s": 10.4, "resistivity_times_mean_free_path_1e-16_ohm_m2": 11.9, "lowest_plasma_frequency_eV": 6.08, "highest_plasma_frequency_eV": 7.28, "resistivity_times_mean_free_path_along_best_axis_1e-16_ohm_m2": 10.6, "resistivity_times_mean_free_path_along_worst_axis_1e-16_ohm_m2": 15.7}, "ground_state": {"method": "r²SCAN", "program": "dft", "energy_above_hull_meV_per_atom": 5, "magnetic_order": "none"}, "notes_on_the_results": {"notes": ["The plasma frequency is 7.28 eV in the ab plane and 6.08 along c, with a root mean square of 6.90. On their own k-mesh, these sums have 0.28 states per eV and atom at the Fermi level.", "The resistivity times λ is 10.6 × 10⁻¹⁶ Ω m² in the ab plane and 15.7 along c, with a harmonic mean of 11.9."]}, "run_times": {"this_property": ["r²SCAN single point with band energies, 3 runs (6 atoms, 490 k-points): from 6 s (bands at 189 k-points) to 13 s (bands at 320 k-points) on 4 vCPUs (AMD EPYC), summing to 27 s.", "BoltzTraP2, band interpolation and Boltzmann transport, 2 runs (6 atoms, 4 bands): 7 s (84 irreducible k-points) and 8 s (189 irreducible k-points) on 4 vCPUs (AMD EPYC).", "Together these used 2.8 vCPU-minutes."]}}